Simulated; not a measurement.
{"formula": "Al4VO7", "space_group": "Cmcm", "property": "lattice thermal conductivity", "of": {"temperature_K": 300}, "method": {"name": "the phonons' Boltzmann equation with three-phonon, four-phonon and isotope scattering but none by spins, and wave-like tunnelling between branches, on forces from r²SCAN+U", "program": "The DFT code, phono3py 4.13 and FourPhonon 1.3, with our own scripts for the force constants", "known_error": "In our test of r²SCAN near 300 K on 44 crystals that are bonded in three dimensions, it lay typically 13% above single crystals' measured values and 50% above polycrystals', and one in ten was off by a factor of 2. None of those was a metal or a magnet, or held hydrogen."}, "notes": ["The crystal is taken as perfectly ordered, and any mixing of its elements on one kind of site, as in a solid solution, would usually lower the conductivity, and greatly if their masses differ widely.", "The conductivity is a mean over directions, for the perfect lattice as it is at 0 K, whether or not that survives to this temperature.", "The force constants were fitted to the forces in 58 randomly displaced supercells, with Born charges found by perturbation theory with PBEsol+U, on the crystal as relaxed in that, with a U of 2.4 eV on V.", "The forces are those of the antiferromagnetic state that was calculated, at 0 K. Heat that the spins carry is left out, and so is their scattering of phonons. That scattering would lower the lattice's part, above all where the spins are disordered. In our test at 300 K, MnF₂, MnO and MnTe, and NiO and Fe₂O₃ with a U, came out at 0.7 to 1.4 times their measured conductivities, but Cr₂O₃ at 3.4 times.", "The strongest bonds set the cubic forces' share, which says little of a loosely held atom.", "The carriers' medians are weighted by the heat that each mode carries, and that of the free path needn't be the product of the other two. These medians follow whichever modes still carry the heat, so more scattering can raise them.", "Branches are counted from the lowest at each wavevector.", "The phonons' mesh has 294 wavevectors, and a listed mode's share of the heat is that of all its equivalent wavevectors together. The modes nearest Γ also stand for the longer waves that the mesh misses, so their shares, and those of the lowest frequencies, depend on the mesh.", "Tunnelling between branches is in the conductivity, and is left out of the shares of the heat and of the medians.", "The grains' walls are taken to scatter every phonon. The values by axis within one grain have the bulk crystal's tunnelling.", "An element's sites are numbered in the order in which the structure lists them.", "The heat capacity and the diffusivity too are the vibrations' alone.", "Wavevectors q are in the reciprocal axes of the conventional cell.", "The remaining notes are on the crystal's structure and ground state.", "In our tests on oxides, the gap in r²SCAN with a U missed measured ones by 0.5 eV on average, and was about as often too wide as too narrow.", "r²SCAN+U can choose the wrong magnetic order, or give one to a crystal that really has none."], "caution": "The crystal's structure or ground state is in some doubt; see the notes after the results.", "structure": {"cell": {"a": 12.802, "b": 7.168, "c": 5.991}, "sites": [["Al", "8e", 0.1948, 0, 0], ["Al", "8g", 0.1126, 0.3424, 0.25], ["V", "4c", 0, 0.771, 0.25], ["O", "4c", 0, 0.4787, 0.25], ["O", "8g", 0.2294, 0.4812, 0.25], ["O", "16h", 0.1168, 0.199, 0.0134]], "relaxed_in": "r²SCAN+U (U = 1 eV on V)", "starting_structure": "a calculated one from the Alexandria database"}, "values": {"conductivity_W_per_m_K": 17, "conductivity_by_axis_W_per_m_K": {"a": 15, "b": 15, "c": 20}, "isotopically_pure_conductivity_W_per_m_K": 17, "conductivity_in_100_nm_grains_W_per_m_K": 9.7, "conductivity_by_axis_within_one_100_nm_grain_W_per_m_K": {"a": 7.8, "b": 8.2, "c": 13}, "frequency_below_which_heat_is_carried_in_100_nm_grains_cm-1": {"50%": 130, "90%": 370}, "percent_of_heat_by_the_lowest_three_branches_in_100_nm_grains": 46, "lattice_thermal_diffusivity_mm2_per_s": 7.0, "isochoric_heat_capacity_MJ_per_m3_K": 2.38, "heat_carriers": {"median_free_path_nm": 66, "median_speed_km_per_s": 3.8, "median_lifetime_ps": 16, "percent_of_heat_capacity_that_carries_half_the_heat": 1.2}, "frequency_below_which_heat_is_carried_cm-1": {"50%": 86, "90%": 280}, "percent_of_heat_by_frequency_cm-1": {"0 to 50": 21, "50 to 100": 38, "100 to 150": 15, "150 to 200": 11, "200 to 250": 4, "250 to 300": 3, "300 to 350": 2, "350 to 400": 2, "over 400": 5}, "percent_of_heat_by_branch": {"1": 27, "2": 24, "3": 15, "4": 3, "5": 3, "6": 3, "7 to 72": 26}, "modes_that_carry_the_most_heat": [{"branch": 3, "at": "q = (1/3, 0, 0)", "equivalent_wavevectors": 2, "frequency_cm-1": 76, "speed_km_per_s": 8.4, "lifetime_ps": 32, "percent_of_heat": 3.0}, {"branch": 2, "at": "q = (1/3, 1/7, 1/7)", "equivalent_wavevectors": 8, "frequency_cm-1": 62, "speed_km_per_s": 4.5, "lifetime_ps": 36, "percent_of_heat": 2.6}, {"branch": 2, "at": "q = (1/3, 0, 1/7)", "equivalent_wavevectors": 4, "frequency_cm-1": 56, "speed_km_per_s": 4.6, "lifetime_ps": 56, "percent_of_heat": 2.5}, {"branch": 1, "at": "q = (1/3, 1/7, 0)", "equivalent_wavevectors": 4, "frequency_cm-1": 41, "speed_km_per_s": 3.7, "lifetime_ps": 86, "percent_of_heat": 2.5}, {"branch": 3, "at": "q = (0, 1/7, 0)", "equivalent_wavevectors": 2, "frequency_cm-1": 46, "speed_km_per_s": 6.8, "lifetime_ps": 55, "percent_of_heat": 2.3}, {"branch": 1, "at": "q = (0, 1/7, 0)", "equivalent_wavevectors": 2, "frequency_cm-1": 26, "speed_km_per_s": 4.0, "lifetime_ps": 160, "percent_of_heat": 2.3}, {"branch": 2, "at": "q = (0, 1/7, 1/7)", "equivalent_wavevectors": 4, "frequency_cm-1": 45, "speed_km_per_s": 4.2, "lifetime_ps": 65, "percent_of_heat": 2.3}, {"branch": 3, "at": "q = (0, 0, 1/7)", "equivalent_wavevectors": 2, "frequency_cm-1": 70, "speed_km_per_s": 8.5, "lifetime_ps": 25, "percent_of_heat": 2.1}], "heat_capacity_weighted_anharmonic_linewidth_percent_of_frequency": 0.75, "cubic_forces_at_classical_thermal_displacements_percent_of_harmonic": 14, "four_phonon_percent_of_heat_carrying_phonons_scattering": 6, "tunnelling_percent_of_conductivity": 3}, "ground_state": {"method": "r²SCAN+U", "program": "dft", "energy_above_hull_meV_per_atom": 103, "magnetic_order": "antiferromagnetic"}, "notes_on_the_results": {"notes": ["The conductivity would be 6% higher without four-phonon scattering, and unchanged in the relaxation-time approximation.", "Our own correction for the longest sound waves, which phono3py's mesh samples poorly, gives 14% of the conductivity.", "Tunnelling isn't calculated again for the mean values without four-phonon scattering, with one isotope of each element and in grains, but is held at 0.45 W/(m K).", "By the fitted force constants, the lowest optical mode at Γ is 83 cm⁻¹, with 65% of its kinetic energy on O (48% on O3 and 17% on O2), 20% on V and 15% on Al (14% on Al2); and the lowest mode of the waves that double the cell, at q = (1/2, 1/2, 0), is 89 cm⁻¹, moving the atoms mostly along c, with 52% of its kinetic energy on O (41% on O3), 29% on Al (15% on Al1 and 14% on Al2) and 19% on V.", "A separate calculation of its harmonic spectrum, by frozen waves, found no imaginary mode at its own wavevectors.", "The remaining notes are on the crystal's structure and ground state.", "The lowest calculated mixture of competing phases rests on the fitted energy of V, with which that metal's compounds are usually off by 0.1 eV for each of its atoms, and seldom by over 0.3. Alloys and other metal-rich compounds of V are left out in r²SCAN+U, and one of them might lower the mixture."]}, "run_times": {"this_property": ["Drawing of randomly displaced supercells: 2 s on 4 vCPUs (Intel Xeon).", "r²SCAN+U single point, 62 runs (spin-polarised): from 22 s (72 atoms, 2×2×2 k-mesh) to 1.7 min (120 atoms, 12 k-points) on 16 vCPUs, summing to 50 min.", "PBEsol+U single point (24 atoms, 36 k-points, spin-polarised): 20 s on 4 vCPUs (AMD EPYC).", "PBEsol+U single point (24 atoms, 160 k-points, spin-polarised): 21 s on 16 vCPUs (AMD EPYC).", "PBEsol+U relaxation (24 atoms, 36 k-points, spin-polarised, 6 steps): 17 s on 16 vCPUs (AMD EPYC).", "PBEsol+U single point with band energies, 2 runs (24 atoms, 160 k-points, spin-polarised): 21 s (bands at 8 k-points) and 28 s (bands at 58 k-points) on 16 vCPUs (AMD EPYC).", "PBEsol+U DFPT permittivity and Born charges with their ground state (24 atoms, 96 k-points, 384-point k-mesh for the field's response in a reduced basis, spin-polarised): 6.2 min on 16 vCPUs (AMD EPYC).", "phono3py and FourPhonon, phonon Boltzmann transport with three-phonon scattering and randomly sampled four-phonon processes, after a fit of force constants to given forces (24 atoms, 294 three-phonon q-points): 5.0 min on 16 vCPUs (AMD EPYC).", "Together these used 17 vCPU-hours."]}}